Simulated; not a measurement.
{"formula": "CsNa2TlF6", "space_group": "R3", "property": "electric field gradients and quadrupole couplings", "method": {"name": "r²SCAN", "program": "dft", "known_error": "In our tests on 74 crystals, 83 quadrupole couplings of various elements lay typically 10% from the measured ones, and within 25% four times in five, though small ones can be far off."}, "notes": ["The gradients are for atoms at rest. Vzz is the tensor's principal value of largest size. A coupling is the size of eQVzz/h, for the isotope's tabulated quadrupole moment Q (Stone, IAEA, INDC(NDS)-0833, 2021). A site's number counts its element's sites in the structure's order.", "Spin–orbit coupling is left out, which can move the gradients at and beside Tl. In our tests it moved some heavy elements' by next to nothing, and Bi's in Bi₂Se₃ by over half.", "We haven't compared a gradient at Tl with measurement, so the known error doesn't cover it.", "The remaining notes are on the crystal's structure and ground state.", "The gap of a halide in r²SCAN is typically 25 to 35% too narrow, by our tests."], "values": {"sites": {"Cs": {"Vzz_1e21_V_per_m2": 10.9, "asymmetry": 0.0, "isotope": "133Cs", "quadrupole_coupling_size_MHz": 0.904, "highest_NQR_line_MHz": 0.194}, "Na1": {"Vzz_1e21_V_per_m2": 0.33, "asymmetry": 0.0, "Vzz_axis": "along c", "isotope": "23Na", "quadrupole_coupling_size_MHz": 0.833, "highest_NQR_line_MHz": 0.417}, "Na2": {"Vzz_1e21_V_per_m2": -0.33, "asymmetry": 0.0, "Vzz_axis": "along c", "isotope": "23Na", "quadrupole_coupling_size_MHz": 0.836, "highest_NQR_line_MHz": 0.418}, "Tl": {"Vzz_1e21_V_per_m2": 0.39, "asymmetry": 0.0}, "F1": {"Vzz_1e21_V_per_m2": 10.4, "asymmetry": 0.19}, "F2": {"Vzz_1e21_V_per_m2": 8.22, "asymmetry": 0.2}}}, "structure": {"cell": {"a": 6.004, "c": 16.288}, "sites": [["Cs", "3a", 0, 0, 0], ["Na", "3a", 0, 0, 0.2237], ["Na", "3a", 0, 0, 0.7388], ["Tl", "3a", 0, 0, 0.5384], ["F", "9b", 0.0097, 0.328, 0.4778], ["F", "9b", 0.1487, 0.7889, 0.297]], "relaxed_in": "r²SCAN", "starting_structure": "a calculated one from the Alexandria database"}, "ground_state": {"method": "r²SCAN", "program": "dft", "energy_above_hull_meV_per_atom": 51, "magnetic_order": "none"}, "run_times": {"this_property": ["r²SCAN single point with electric field gradients (10 atoms, 6×6×6 k-mesh): 18 s on 4 vCPUs (Intel Xeon)."]}}